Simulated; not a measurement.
{"formula": "Ag2PdIrF8", "space_group": "P-1", "property": "Bader charges", "method": {"name": "r²SCAN, with Bader's analysis of the density", "program": "our DFT code", "known_error": "In our tests on over 100 crystals, our DFT code's and VASP's mean charges of an element differed by 0.01 e in the median, and by about 0.3 e at most, in perchlorates, where our DFT code's match a calculation with all the electrons."}, "notes": ["Sites are numbered by element in the order of the structure's list, and are given only where an element's atoms differ by 0.05 e or more.", "A Bader charge is not an oxidation state: in a salt it's usually smaller, and in an alloy it also counts how the atoms share the space.", "Our own script averages the atoms' charges, and gives any maximum of the density on a bond between two like atoms of a non-metal or metalloid to those atoms.", "The values leave out spin–orbit coupling.", "The remaining notes are on the crystal's structure and ground state.", "The magnetic orders were compared without spin–orbit coupling, which is strong on Ir, and can change which is lowest.", "r²SCAN can choose the wrong magnetic order, or give one to a crystal that really has none."], "caution": "The crystal's structure or ground state is in some doubt; see the notes after the results.", "structure": {"cell": {"a": 4.808, "b": 5.207, "c": 7.083, "alpha": 86.31, "beta": 89.76, "gamma": 86.41}, "sites": [["Ag", "2i", 0.4461, 0.5127, 0.7468], ["Pd", "1a", 0, 0, 0], ["Ir", "1b", 0, 0, 0.5], ["F", "2i", 0.1346, 0.1339, 0.7393], ["F", "2i", 0.1124, 0.291, 0.3424], ["F", "2i", 0.3071, 0.7342, 1.0094], ["F", "2i", 0.3451, 0.7976, 0.4657]], "relaxed_in": "r²SCAN", "starting_structure": "a calculated one from the Alexandria database"}, "values": {"mean_charges_e": {"Ag": 0.88, "Pd": 1.14, "Ir": 2.13, "F": -0.63}, "charges_of_unlike_sites_e": {"F1": -0.6, "F2": -0.63, "F3": -0.66, "F4": -0.62}, "mean_basin_volumes_Å3": {"Ag": 19.0, "Pd": 19.2, "Ir": 12.2, "F": 13.4}}, "ground_state": {"method": "r²SCAN", "program": "our DFT code", "energy_above_hull_meV_per_atom": 25, "magnetic_order": "antiferromagnetic", "kind_of_order_is_decided_in_this_method": false}, "notes_on_the_results": {"notes": ["The remaining notes are on the crystal's structure and ground state.", "The magnetic order is undecided, since the lowest states are too close to rank with confidence.", "The gap depends on the order: in r²SCAN and on the same k-points, another state, with a net moment of 1.0 μB per formula unit, has a gap that is 0.13 eV narrower.", "Without a U, the gap in r²SCAN of a compound with moments on an open d shell can be several times too narrow."]}, "run_times": {"this_property": ["Our DFT code, r²SCAN single point with Bader charges (24 atoms, 128 k-points, spin-polarised): 52 s on 16 vCPUs (AMD EPYC)."]}}